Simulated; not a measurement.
{"formula": "Co4NiIr3", "space_group": "C2/m", "property": "electric field gradients and quadrupole couplings", "method": {"name": "r²SCAN", "program": "our DFT code", "known_error": "These runs use our DFT code's usual PAW data, as the ground state did."}, "notes": ["The gradients are for atoms at rest. Vzz is the tensor's principal value of largest size. A coupling is the size of eQVzz/h, for the isotope's tabulated quadrupole moment Q (Stone, IAEA, INDC(NDS)-0833, 2021). A site's number counts its element's sites in the structure's order.", "Spin–orbit coupling is left out, which can move the gradients at and beside Ir. In our tests it moved some heavy elements' by next to nothing, and Bi's in Bi₂Se₃ by over half.", "The gradients are those of the magnetic state, whose order, uneven filling of the orbitals or slight distortion can give a site a gradient or an asymmetry that the structure's symmetry forbids. Where it makes a site's atoms differ, the largest is given. An NQR line leaves out the hyperfine field of that order, which would split it.", "The remaining notes are on the crystal's structure and ground state.", "r²SCAN puts the magnetic metals Cr, Fe and Co too low in energy beside many of their compounds, so one that has been made can seem unstable, most of all where that element is among its competing phases.", "The magnetic orders were compared without spin–orbit coupling, which is strong on Ir, and can change which is lowest.", "r²SCAN can give a metal moments that are too large, or that the real one lacks, and can choose the wrong order."], "caution": "Some of these results are doubtful; see the notes after them.", "values": {"sites": {"Co1": {"Vzz_1e21_V_per_m2": 2.01, "asymmetry": 0.69, "isotope": "59Co", "quadrupole_coupling_size_MHz": 20.4, "highest_NQR_line_MHz": 4.15}, "Co2": {"Vzz_1e21_V_per_m2": 1.34, "asymmetry": 0.56, "isotope": "59Co", "quadrupole_coupling_size_MHz": 13.6, "highest_NQR_line_MHz": 2.83}, "Ni": {"Vzz_1e21_V_per_m2": 1.48, "asymmetry": 0.75, "isotope": "61Ni", "quadrupole_coupling_size_MHz": 5.81, "highest_NQR_line_MHz": 3.17}, "Ir1": {"Vzz_1e21_V_per_m2": 4.09, "asymmetry": 0.73, "Vzz_axis": "at 42° to its shortest bond (to Co)", "isotope": "191Ir", "quadrupole_coupling_size_MHz": 80.8, "highest_NQR_line_MHz": 43.8}, "Ir2": {"Vzz_1e21_V_per_m2": 1.82, "asymmetry": 0.23, "Vzz_axis": "at 35° to its shortest bond (to Co)", "isotope": "191Ir", "quadrupole_coupling_size_MHz": 35.9, "highest_NQR_line_MHz": 18.1}}}, "structure": {"cell": {"a": 8.146, "b": 3.709, "c": 7.379, "beta": 116.89}, "sites": [["Co", "4i", 0.2484, 0, 0.3701], ["Co", "4i", 0.2505, 0, 0.8775], ["Ni", "2a", 0, 0, 0], ["Ir", "2c", 0, 0, 0.5], ["Ir", "4i", 0.4996, 0, 0.2398]], "relaxed_in": "r²SCAN", "starting_structure": "a calculated one from the Alexandria database"}, "ground_state": {"method": "r²SCAN", "program": "our DFT code", "energy_above_hull_meV_per_atom": 67, "magnetic_order": "ferromagnetic"}, "notes_on_the_results": {"notes": ["By Löwdin's projections in our DFT code, Ir1's d orbitals hold 8.06 electrons, and dxy + dx²−y² − (dxz + dyz)/2 − dz² is −0.15, with z along the axis of Vzz; Ir2's d orbitals hold 8.11 electrons, and dxy + dx²−y² − (dxz + dyz)/2 − dz² is −0.07, with z along the axis of Vzz. These counts move charge from anions to cations, so they compare only between sites with like neighbours, and to about 0.03 electron. A positive imbalance makes Vzz more positive, but uneven p orbitals, which aren't counted, often outweigh it.", "The gradient at Ir1 and Ir2 is less sure than the known error says.", "The gradient at Ni is less sure than the known error says. In our repeats of gradients over 0.3 × 10²¹ V/m² that passed our other checks, our DFT code's and VASP's sizes differed by over a quarter at 17 of 48 sites of Ni, against 4% of the sites of most other elements.", "At Co1, Co2 and Ni, a coarser mesh of k-points may change the gradient by up to a quarter, or by 0.04 × 10²¹ V/m² where it is small."]}, "run_times": {"this_property": ["Our DFT code, r²SCAN single point with electric field gradients (8 atoms, 4,320 k-points, spin-polarised): 5.8 min on 16 vCPUs (Intel Xeon).", "Our DFT code, r²SCAN single point with electric field gradients on a coarser k-mesh as a check (8 atoms, 1,944 k-points, spin-polarised): 90 s on 16 vCPUs (Intel Xeon).", "Our DFT code, r²SCAN single point (8 atoms, 960 k-points, spin-polarised): 82 s on 16 vCPUs (AMD EPYC).", "Together these used 2.3 vCPU-hours."]}}